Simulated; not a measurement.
{"formula": "Ni5Pt2GaSi2", "space_group": "P4/mbm", "property": "Bader charges", "method": {"name": "r²SCAN, with Bader's analysis of the density", "program": "our DFT code", "known_error": "In our tests on over 100 crystals, our DFT code's and VASP's mean charges of an element differed by 0.01 e in the median, and by about 0.3 e at most, in perchlorates, where our DFT code's match a calculation with all the electrons."}, "notes": ["A Bader charge is not an oxidation state: in a salt it's usually smaller, and in an alloy it also counts how the atoms share the space.", "Our own script averages the atoms' charges, and gives any maximum of the density on a bond between two like atoms of a non-metal or metalloid to those atoms.", "Electrons between the atoms, as in an electride, count as an atom's unless the density has a maximum there.", "The values leave out spin–orbit coupling."], "structure": {"cell": {"a": 8.245, "c": 3.561}, "sites": [["Ni", "2c", 0, 0.5, 0.5], ["Ni", "8j", 0.0728, 0.201, 0.5], ["Pt", "4g", 0.1696, 0.6696, 0], ["Ga", "2a", 0, 0, 0], ["Si", "4g", 0.3733, 0.8733, 0]], "relaxed_in": "r²SCAN", "starting_structure": "a calculated one from the Alexandria database"}, "values": {"mean_charges_e": {"Ni": -0.09, "Pt": -0.91, "Ga": 0.49, "Si": 0.9}, "mean_basin_volumes_Å3": {"Ni": 10.9, "Pt": 18.4, "Ga": 11.9, "Si": 8.9}}, "ground_state": {"method": "r²SCAN", "program": "our DFT code", "energy_above_hull_meV_per_atom": 82, "magnetic_order": "none"}, "run_times": {"this_property": ["Our DFT code, r²SCAN single point with Bader charges (20 atoms, 350 k-points): 40 s on 16 vCPUs (Intel Xeon)."]}}